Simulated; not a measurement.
{"formula": "Sc2CrHfS6", "space_group": "R3", "property": "band gap and magnetic moments under pressure", "method": {"name": "r²SCAN, from cells of slightly less and more volume with the shape and atoms relaxed, at 0 K", "program": "dft", "known_error": "In our tests of r²SCAN on nine mostly stiff crystals without moments, the gap's dE/d ln V was on average 1.0 eV from the measured one and its dE/dP 7 meV per GPa, though a soft crystal's error per GPa can be many times that, and those tests say nothing of a magnet's slopes."}, "notes": ["The slopes leave out spin–orbit coupling, which can change them.", "The remaining notes are on the crystal's structure and ground state.", "r²SCAN can choose the wrong magnetic order, or give one to a crystal that really has none.", "r²SCAN puts the magnetic metals Cr, Fe and Co too low in energy beside many of their compounds, so this crystal's energy above the hull may be too high."], "caution": "The crystal's structure or ground state is in some doubt; see the notes after the results.", "values": {"gap_slope_with_pressure_meV_per_GPa": -37.5, "gap_slope_with_log_volume_eV": 3.04, "least_direct_gap_slope_with_log_volume_eV": 3.08, "log_moment_slope_with_log_volume": 0.4, "hydrostatic_bulk_modulus_GPa": 81.0}, "structure": {"cell": {"a": 6.374, "c": 17.517}, "sites": [["Sc", "3a", 0, 0, 0], ["Sc", "3a", 0, 0, 0.4992], ["Cr", "3a", 0, 0, 0.1902], ["Hf", "3a", 0, 0, 0.6889], ["S", "9b", 0.0245, 0.3511, 0.262], ["S", "9b", 0.0278, 0.6773, 0.7632]], "relaxed_in": "r²SCAN", "starting_structure": "a calculated one from the Alexandria database"}, "ground_state": {"method": "r²SCAN", "program": "dft", "energy_above_hull_meV_per_atom": 59, "band_gap_eV": 0.35, "band_gap_with_spin_orbit_eV": 0.34, "magnetic_order": "antiferromagnetic", "kind_of_order_is_decided_in_this_method": false}, "notes_on_the_results": {"notes": ["With 1% less and more volume (steps of 0.01 in ln V), and the shape and atoms relaxed, in the same magnetic order, the pressure changes by +0.83 and −0.79 GPa, which is a bulk modulus of 81.0 GPa. Each 1% of volume changes a by 0.34% and c by 0.32%.", "The r²SCAN gap changes by −30 meV when squeezed and by +31 meV when stretched, so dE/d ln V is 3.04 eV and dE/dP is −37.5 meV per GPa.", "The least direct gap changes by −31 meV when squeezed and by +31 meV when stretched, so its dE/d ln V is 3.08 eV and its dE/dP is −38.0 meV per GPa.", "The integral of the spin density's size, which is 0.42 μB per atom, changes by −0.41% when squeezed and by +0.39% when stretched, so d ln m/d ln V is 0.40.", "The remaining notes are on the crystal's structure and ground state.", "The magnetic order is undecided, since the lowest states are too close to rank with confidence.", "In its magnetic order, a distortion strains the crystal by up to 2.1% and shifts atoms by up to 0.08 Å, which is averaged out in the structure that is given.", "Without a U, the gap in r²SCAN of a compound with moments on an open d shell can be several times too narrow."]}, "run_times": {"this_property": ["r²SCAN relaxation in a fixed cell, 9 runs (20 atoms, 108 k-points, spin-polarised): from 68 s (1 step) to 5.2 min (6 steps) on 16 vCPUs, summing to 27 min.", "r²SCAN single point with band energies, 3 runs (20 atoms, 108 k-points, bands at 60 k-points, spin-polarised): 71 s to 1.8 min each on 16 vCPUs, summing to 4.5 min.", "Together these used 8.3 vCPU-hours."]}}